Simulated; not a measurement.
{"formula": "Ag2GeS3", "space_group": "Cmc2_1", "property": "effective masses", "method": {"name": "r²SCAN without spin–orbit coupling or phonons, as the bare bands' conductivity masses, averaged over each edge's carriers at 300 K", "program": "The DFT code and BoltzTraP2 26.3.1"}, "notes": ["A carrier's mass is the harmonic mean over directions.", "The distance to the next band is the least at one k-point, among the states within 0.1 eV of the edge.", "Coordinates of k are in the reciprocal axes of the conventional cell.", "The remaining notes are on the crystal's structure and ground state.", "r²SCAN puts Cu's and Ag's filled d levels too high, so such a compound's gap is typically 0.6 to 1.1 eV too narrow, and can close."], "caution": "Some of these results are doubtful; see the notes after them.", "structure": {"cell": {"a": 11.823, "b": 7.039, "c": 6.45}, "sites": [["Ag", "8b", 0.1553, 0.1472, 0], ["Ge", "4a", 0, 0.3411, 0.4718], ["S", "4a", 0, 0.3587, 0.8354], ["S", "8b", 0.1563, 0.196, 0.389]], "relaxed_in": "r²SCAN", "starting_structure": "a calculated one from the Materials Project"}, "values": {"electron_mass_mₑ": 0.2, "electron_masses_by_direction_mₑ": {"along c": 0.15, "along b": 0.23, "along a": 0.24}, "electron_density_of_states_mass_mₑ": 0.19, "effective_density_of_conduction_states_at_300_K_per_cm3": 2.1e+18, "conduction_bottom_at": "Γ", "distance_to_the_next_conduction_band_eV": 1.04, "hole_mass_mₑ": 1.2, "hole_masses_by_direction_mₑ": {"along a": 0.66, "along c": 1.5, "along b": 2.4}, "hole_density_of_states_mass_mₑ": 1.9, "effective_density_of_valence_states_at_300_K_per_cm3": 6.5e+19, "valence_top_at": "near k = (1, 0.22, 0)", "distance_to_the_next_valence_band_eV": 0.15}, "ground_state": {"method": "r²SCAN", "program": "dft", "energy_above_hull_meV_per_atom": 0, "magnetic_order": "none"}, "notes_on_the_results": {"notes": ["The gap of these bands, 0.94 eV, is well under HSE06's with spin–orbit coupling, 1.62, so a light band's mass is probably too light."], "on_the_method": {"known_error": "These bands' gap is far from HSE06's, which our tests don't cover, and a light band's mass can then be off by a factor of two or more."}}, "run_times": {"this_property": ["r²SCAN single point with band energies, 2 runs (12 atoms, 96 k-points): 16 s (bands at 1 k-point) and 52 s (bands at 45 k-points) on 4 vCPUs.", "r²SCAN single point with band energies, 5 runs (12 atoms, 96 k-points): from 15 s (bands at 87 k-points) to 60 s (bands at 320 k-points) on 16 vCPUs, summing to 2.5 min.", "BoltzTraP2, band interpolation and Boltzmann transport (12 atoms, 5 bands, 534 irreducible k-points): 24 s on 4 vCPUs (AMD EPYC).", "Together these used 47 vCPU-minutes."]}}